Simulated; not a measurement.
{"material": "amorphous SiO₂/largely crystalline HfO₂ with an oxide layer of 50% V and 50% Zr", "family": "dipole layers between amorphous silica and largely crystalline hafnia", "design": {"dopant": "V", "codopant": "Zr", "share": 50}, "added_cations_1e14_per_cm2": {"V": 3.63, "Zr": 3.63}, "method": "Learned potentials made this structure. NEP89 quenched the two films, and PET-MAD relaxed them, and then, with every mass set to 25 u, melted the middle of the stack at 5000 K, held it at 3200 K for 4.5 ps, cooled it to 1400 K in 9 ps and then to 100 K, and relaxed it. r²SCAN at 500 eV (PAW, Γ point, dipole correction) then relaxed it for up to 12 steps, towards 0.12 eV/Å. Atoms tagged 0 stayed where the potentials put them, and those tagged 2 moved as one body. The undoped stacks' and crystalline oxides' values were calculated beforehand in the DFT code, with the same PAW files. A threshold shift is the vacuum step of a blank, which is the same stack with a layer of HfO₂, less this stack's.", "check_against_measurements": "This method missed its check: for six elements, differences between mean shifts were 0.32 V off, where 0.25 was allowed and predicting no change gives 0.44. That supports a large change's direction, and not its size. The other quantities are unchecked. No measured shift was compared for V. No measured shift was compared for Zr.", "limits": "There is no silicon channel, gate metal or fixed charge, and the layer was put at the interface by hand. The potentials have no explicit long-range electrostatics. PET-MAD's energies favour large dipoles more than r²SCAN's do, so it probably exaggerates differences between layers. The slab's free faces can set its gap. The melt's height is fixed by an assumed volume for each oxide, which the added thickness mostly repeats.", "note": "This is one small glass. Its step scatters from glass to glass by 0.6 to 1.2 V, depending on the layer, so only the mean of many is a prediction. A state's shares are as the DFT code divides it among the atoms, and another division would give other shares.", "zero_of_the_shifts": "The blank only adds HfO₂ to HfO₂, which should shift nothing, yet its vacuum step lies 0.26 ± 0.05 V from that of the stack with no layer, for an unknown cause. So the zero of these shifts is unsure by about that much, and those from the blank were mostly more negative than the measured ones. This layer's mean shift is negative from the blank and positive from the stack with no layer, so the calculation doesn't show which way it moves a threshold.", "threshold_shift_of_all_cells_V": {"mean": -0.211, "standard_error": 0.069, "cells": 127, "mean_from_the_stack_with_no_layer": 0.052}, "r2SCAN": {"vacuum_step_hafnia_less_silica_eV": -1.253, "slab_gap_eV": 1.868, "highest_filled_state_shares": {"O": 0.95, "Si": 0.0, "Hf": 0.05, "V": 0.0, "Zr": 0.0}, "lowest_empty_state_shares": {"O": 0.23, "Si": 0.0, "Hf": 0.01, "V": 0.75, "Zr": 0.01}, "threshold_shift_V": -0.332, "largest_force_left_eV_per_angstrom": 0.079, "dopants": {"V": {"effective_coordination_number": 4.03, "oxygen_bond_angstrom": 1.743, "share_of_its_oxygens_on_Si": 0.12, "share_of_its_oxygens_on_Hf": 0.69}, "Zr": {"effective_coordination_number": 5.8, "oxygen_bond_angstrom": 2.115, "share_of_its_oxygens_on_Si": 0.21, "share_of_its_oxygens_on_Hf": 0.63}}, "Si_O_Si_bridges": 45, "oxygens_on_one_Si": 6, "O_O_bonds": 0}, "structure_from_the_learned_potentials": {"cell_angstrom": [10.5, 10.5, 30.0], "elements": "O O Si O O O O Si O O O Si O O O Si O Si Si O O O O O O O Si O Si Si O O O Si O O Si O Si O Si O O O O Si O O Si O Si O O O O Si O O Si O O Si Si O O Si Si O Si Si O O O Hf O Hf O Hf Hf Hf Hf Hf O O O O O Hf O O O O O O O Hf O Hf O Hf O Hf O O Hf O Hf O Hf O O O Hf O O O O Hf O O O O O Hf O Hf Hf O O O Hf O Hf O O O O Hf O Hf O O O O V O Zr O O V V O O O O V O O Zr O O O Zr O O Zr O O O O", "tags": "01110110011110011111010011011001010100000110011000001100011110110000110111122212122222121112121122212221112212111122212212121121121111112222212111111111111111111111111111", "positions_angstrom": [[8.967, 6.445, 8.401], [7.179, 10.184, 15.063], [1.225, 3.389, 12.075], [4.919, 6.834, 9.954], [9.405, 0.626, 8.287], [8.529, 6.16, 12.641], [9.116, 4.851, 10.441], [9.169, 3.607, 6.532], [5.308, 5.463, 5.573], [3.89, 5.0, 14.534], [3.631, 8.52, 17.517], [7.583, 7.368, 12.094], [3.704, 8.25, 12.008], [7.286, 8.563, 8.164], [1.901, 3.538, 7.814], [0.653, 0.41, 12.282], [6.617, 1.687, 13.386], [2.037, 4.334, 9.205], [9.077, 10.442, 9.744], [7.416, 0.161, 10.036], [4.008, 9.13, 7.654], [3.631, 4.684, 9.348], [6.119, 5.39, 8.006], [0.86, 5.498, 9.074], [2.905, 9.483, 9.914], [8.057, 8.76, 12.843], [3.455, 10.267, 8.649], [7.978, 3.601, 12.364], [3.466, 9.723, 11.417], [6.698, 5.622, 6.454], [3.082, 10.198, 5.492], [10.069, 0.268, 11.01], [2.336, 0.606, 7.825], [7.986, 8.881, 14.465], [7.866, 4.524, 6.107], [0.581, 2.001, 12.519], [9.377, 0.523, 6.66], [7.292, 7.122, 6.098], [1.704, 3.716, 6.211], [3.676, 7.601, 5.358], [1.979, 0.696, 6.23], [2.257, 0.078, 12.048], [6.016, 7.045, 12.346], [3.804, 6.419, 7.538], [4.608, 0.813, 9.172], [3.893, 4.515, 13.028], [6.166, 2.224, 10.841], [8.884, 2.026, 6.208], [8.414, 7.812, 9.075], [9.402, 3.874, 8.117], [4.685, 5.792, 8.729], [0.396, 0.261, 6.082], [1.563, 3.45, 10.48], [2.634, 3.525, 12.843], [2.661, 4.949, 5.648], [9.754, 5.168, 9.022], [0.123, 4.007, 5.85], [0.088, 4.479, 12.521], [6.534, 2.892, 12.263], [3.702, 5.735, 12.002], [7.735, 7.461, 10.5], [7.172, 8.71, 6.531], [9.066, 4.765, 12.036], [4.987, 10.388, 11.444], [8.358, 9.813, 6.162], [4.127, 9.036, 6.037], [3.829, 6.07, 5.955], [2.122, 2.226, 5.654], [4.605, 6.985, 11.553], [5.849, 0.718, 10.309], [5.762, 9.239, 5.865], [9.526, 8.901, 9.423], [6.87, 1.481, 20.636], [7.423, 3.211, 17.912], [1.886, 9.555, 19.202], [3.654, 9.461, 23.107], [0.153, 5.58, 24.587], [1.902, 1.625, 24.211], [3.742, 8.573, 19.515], [7.15, 4.217, 23.117], [5.504, 5.298, 20.032], [1.903, 6.877, 24.215], [8.893, 5.627, 22.636], [7.155, 8.025, 24.642], [8.89, 0.377, 22.624], [0.152, 8.023, 24.638], [0.318, 6.279, 19.127], [0.152, 4.214, 23.113], [7.157, 6.073, 18.836], [8.987, 9.638, 18.945], [4.247, 1.175, 17.696], [5.405, 8.347, 22.826], [7.255, 1.637, 16.509], [1.901, 5.626, 22.632], [7.314, 8.53, 17.483], [0.198, 8.362, 19.176], [7.15, 2.772, 24.64], [7.152, 9.463, 23.108], [8.899, 3.101, 22.824], [8.913, 5.411, 20.312], [8.902, 8.347, 22.823], [0.151, 9.462, 23.109], [7.147, 0.33, 24.582], [2.517, 8.469, 15.114], [4.665, 4.708, 16.304], [0.109, 9.682, 20.972], [8.898, 1.626, 24.21], [5.401, 3.1, 22.826], [1.764, 0.51, 20.514], [5.404, 5.629, 22.634], [3.624, 9.83, 21.071], [5.227, 2.711, 15.471], [0.116, 2.322, 18.254], [4.72, 0.402, 15.073], [3.654, 0.327, 24.58], [1.904, 3.098, 22.821], [0.153, 2.77, 24.633], [8.82, 0.515, 20.486], [5.4, 0.378, 22.622], [3.653, 8.022, 24.638], [1.984, 1.711, 18.872], [1.903, 8.347, 22.823], [7.3, 9.549, 21.05], [5.404, 6.876, 24.22], [4.954, 6.768, 16.106], [0.55, 5.35, 17.288], [5.4, 1.623, 24.21], [2.301, 6.14, 16.583], [4.283, 5.113, 18.336], [0.144, 0.33, 24.58], [3.565, 3.079, 18.852], [3.66, 4.38, 20.767], [1.832, 5.388, 20.439], [5.512, 9.94, 19.343], [8.908, 7.418, 20.191], [5.781, 3.325, 18.923], [7.149, 5.58, 24.598], [8.901, 6.878, 24.219], [3.649, 2.77, 24.64], [3.652, 4.214, 23.114], [1.899, 0.375, 22.628], [0.099, 4.555, 21.065], [3.652, 5.58, 24.589], [2.494, 7.199, 20.162], [3.688, 1.563, 16.215], [6.733, 4.616, 16.525], [7.166, 8.22, 19.483], [0.51, 8.457, 17.248], [5.331, 3.849, 12.684], [6.159, 1.276, 14.992], [3.343, 7.486, 16.23], [9.341, 6.126, 16.656], [9.113, 4.027, 18.748], [10.302, 0.665, 16.901], [0.331, 10.139, 13.654], [5.445, 0.588, 20.676], [10.494, 1.65, 20.348], [2.249, 0.772, 15.856], [7.466, 6.588, 16.645], [8.573, 1.551, 18.572], [5.324, 7.336, 20.05], [4.144, 1.675, 20.388], [8.417, 10.41, 17.016], [9.282, 9.172, 15.435], [7.349, 7.481, 14.9], [0.835, 9.719, 15.61], [7.179, 4.568, 20.969], [1.701, 4.164, 18.818], [0.213, 3.524, 16.702], [3.233, 3.252, 16.776]]}, "structure_after_r2SCAN": {"cell_angstrom": [10.5, 10.5, 30.0], "elements": "O O Si O O O O Si O O O Si O O O Si O Si Si O O O O O O O Si O Si Si O O O Si O O Si O Si O Si O O O O Si O O Si O Si O O O O Si O O Si O O Si Si O O Si Si O Si Si O O O Hf O Hf O Hf Hf Hf Hf Hf O O O O O Hf O O O O O O O Hf O Hf O Hf O Hf O O Hf O Hf O Hf O O O Hf O O O O Hf O O O O O Hf O Hf Hf O O O Hf O Hf O O O O Hf O Hf O O O O V O Zr O O V V O O O O V O O Zr O O O Zr O O Zr O O O O", "tags": "01110110011110011111010011011001010100000110011000001100011110110000110111122212122222121112121122212221112212111122212212121121121111112222212111111111111111111111111111", "positions_angstrom": [[8.967, 6.445, 8.401], [6.865, 10.106, 15.059], [1.192, 3.328, 12.052], [4.89, 6.852, 9.934], [9.405, 0.626, 8.287], [8.503, 6.117, 12.635], [9.109, 4.824, 10.439], [9.169, 3.607, 6.532], [5.308, 5.463, 5.573], [3.695, 5.013, 14.483], [3.207, 8.436, 17.536], [7.528, 7.298, 12.079], [3.693, 8.223, 12.005], [7.286, 8.563, 8.164], [1.901, 3.538, 7.814], [0.556, 0.348, 12.317], [6.442, 1.705, 13.468], [2.03, 4.327, 9.206], [9.033, 10.448, 9.74], [7.371, 0.16, 10.036], [4.008, 9.13, 7.654], [3.627, 4.679, 9.341], [6.119, 5.39, 8.006], [0.86, 5.498, 9.074], [2.881, 9.503, 9.917], [7.902, 8.685, 12.879], [3.455, 10.267, 8.649], [7.938, 3.558, 12.376], [3.405, 9.696, 11.436], [6.698, 5.622, 6.454], [3.082, 10.198, 5.492], [9.987, 0.254, 11.035], [2.336, 0.606, 7.825], [7.689, 8.802, 14.484], [7.866, 4.524, 6.107], [0.563, 1.945, 12.522], [9.377, 0.523, 6.66], [7.292, 7.122, 6.098], [1.704, 3.716, 6.211], [3.676, 7.601, 5.358], [1.979, 0.696, 6.23], [2.149, -0.052, 12.108], [5.971, 6.922, 12.308], [3.804, 6.419, 7.538], [4.608, 0.813, 9.172], [3.821, 4.501, 12.988], [6.117, 2.208, 10.899], [8.884, 2.026, 6.208], [8.414, 7.812, 9.075], [9.402, 3.874, 8.117], [4.685, 5.792, 8.729], [0.396, 0.261, 6.082], [1.522, 3.424, 10.458], [2.625, 3.444, 12.778], [2.661, 4.949, 5.648], [9.754, 5.168, 9.022], [0.123, 4.007, 5.85], [0.058, 4.416, 12.526], [6.47, 2.886, 12.32], [3.625, 5.702, 11.939], [7.725, 7.447, 10.496], [7.172, 8.71, 6.531], [9.038, 4.714, 12.034], [4.91, 10.402, 11.465], [8.358, 9.813, 6.162], [4.127, 9.036, 6.037], [3.829, 6.07, 5.955], [2.122, 2.226, 5.654], [4.557, 6.946, 11.529], [5.808, 0.713, 10.336], [5.762, 9.239, 5.865], [9.509, 8.91, 9.43], [6.4, 1.374, 20.626], [6.953, 3.092, 17.971], [1.459, 9.586, 19.174], [3.196, 9.397, 23.123], [-0.306, 5.515, 24.603], [1.443, 1.56, 24.226], [3.254, 8.508, 19.53], [6.691, 4.153, 23.133], [5.047, 5.234, 20.06], [1.444, 6.812, 24.231], [8.434, 5.563, 22.651], [6.696, 7.96, 24.658], [8.431, 0.312, 22.64], [-0.307, 7.958, 24.654], [-0.212, 6.148, 19.111], [-0.307, 4.149, 23.128], [6.71, 6.029, 18.88], [8.588, 9.524, 18.952], [3.857, 1.094, 17.732], [4.946, 8.282, 22.842], [6.848, 1.547, 16.527], [1.442, 5.562, 22.648], [6.895, 8.445, 17.497], [-0.162, 8.254, 19.217], [6.691, 2.708, 24.656], [6.693, 9.398, 23.123], [8.44, 3.036, 22.839], [8.454, 5.341, 20.322], [8.442, 8.282, 22.839], [-0.308, 9.398, 23.125], [6.688, 0.266, 24.597], [2.17, 8.376, 15.11], [4.255, 4.628, 16.312], [-0.318, 9.61, 20.988], [8.439, 1.562, 24.225], [4.942, 3.036, 22.842], [1.335, 0.485, 20.525], [4.945, 5.564, 22.65], [3.166, 9.737, 21.092], [4.842, 2.633, 15.456], [-0.344, 2.25, 18.258], [4.401, 0.304, 15.126], [3.195, 0.263, 24.596], [1.445, 3.033, 22.836], [-0.306, 2.706, 24.649], [8.39, 0.396, 20.492], [4.94, 0.313, 22.638], [3.194, 7.957, 24.654], [1.531, 1.712, 18.889], [1.444, 8.283, 22.839], [6.852, 9.456, 21.057], [4.945, 6.812, 24.236], [4.604, 6.709, 16.172], [0.15, 5.324, 17.263], [4.941, 1.558, 24.226], [1.97, 6.014, 16.546], [3.871, 5.048, 18.352], [-0.315, 0.265, 24.596], [3.126, 3.03, 18.865], [3.189, 4.359, 20.784], [1.344, 5.343, 20.439], [5.034, 9.856, 19.367], [8.463, 7.342, 20.235], [5.312, 3.229, 18.972], [6.69, 5.516, 24.613], [8.442, 6.813, 24.235], [3.19, 2.705, 24.656], [3.194, 4.149, 23.13], [1.44, 0.31, 22.643], [-0.35, 4.48, 21.07], [3.193, 5.515, 24.605], [1.804, 7.241, 20.095], [3.354, 1.46, 16.231], [6.298, 4.515, 16.603], [6.728, 8.127, 19.493], [0.186, 8.289, 17.286], [5.305, 3.905, 12.714], [5.833, 1.217, 15.016], [2.979, 7.402, 16.237], [8.89, 6.024, 16.667], [8.613, 3.886, 18.796], [9.92, 0.575, 16.942], [0.141, 10.108, 13.688], [4.966, 0.507, 20.689], [10.037, 1.566, 20.349], [1.902, 0.677, 15.897], [7.02, 6.506, 16.646], [8.11, 1.413, 18.582], [4.809, 7.261, 20.06], [3.639, 1.593, 20.427], [8.032, 10.312, 17.041], [8.971, 9.083, 15.473], [7.014, 7.413, 14.901], [0.505, 9.636, 15.653], [6.721, 4.498, 20.985], [1.305, 4.173, 18.804], [-0.21, 3.482, 16.74], [2.857, 3.163, 16.782]]}, "run_times": ["melt and quench of 2 cells with the learned potential PET-MAD, 64 runs (170 atoms): 2,926 to 6,431 s each on 4 vCPUs (AMD EPYC, Intel Xeon).", "r²SCAN relaxation, 128 runs (170 atoms): 110 to 1,240 s each on 16 vCPUs (AMD EPYC, Intel Xeon).", "HSE06 single point, 3 runs (170 atoms): 637 to 2,384 s each on 16 vCPUs (AMD EPYC, Intel Xeon)."]}